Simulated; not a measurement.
{"formula": "CsU2O6", "space_group": "P-1", "property": "magnetic ground state among collinear orders", "method": {"name": "r²SCAN+U (U = 1 eV on uranium)", "program": "dft", "known_error": "On oxides and halides of Ce and uranium we have tested it on only two measured magnets, which are too few to give its error."}, "notes": ["The moments are spins alone, and a site's is that within a sphere whose radius is about 0.4 of its atom's shortest bond.", "A label such as U4 counts that element's sites, in the structure's order.", "The crystal's structure is within 0.1 Å of space group R-3.", "The moments on uranium are the spins alone, without the orbital moment, which opposes the spin and is usually as large or larger. The real moments on uranium, and their order, may be quite different, or they may vanish.", "With a U, an order of the f orbitals can distort a crystal far more than it really does."], "caution": "Some of these results are doubtful; see the notes after them.", "values": {"magnetic_order": "ferrimagnetic", "kind_of_order_is_decided_in_this_method": false, "net_moment_μB_per_formula_unit": 0.25, "magnetisation_T": 0.017, "site_moments_μB": {"U4": 0.89, "U10": 0.81, "U7": -0.81, "U9": 0.81, "U8": -0.44, "O9": 0.03, "O19": -0.03, "O18": -0.05, "O14": 0.03, "O17": -0.03}, "spin_polarisation_at_fermi_level_percent": -100, "whole_band_gap_of_the_insulating_spin_eV": 1.29, "list_of_orders": [{"order": "spins opposed in none of the U10–U9 pairs at 3.64 Å, all of the U7–U9 pairs at 3.64 Å, none of the U10–U7 pairs at 3.66 Å, all of the U8–U9 pairs at 3.86 Å, all of the U4–U8 pairs at 3.94 Å, all of the U10–U8 pairs at 3.98 Å, all of the U8–U9 pairs at 6.46 Å and none of the U10–U8 pairs at 6.77 Å", "energy_meV_per_magnetic_atom": -1.0}, {"order": "spins opposed in none of the U10–U9 pairs at 3.64 Å, all of the U7–U9 pairs at 3.64 Å, none of the U10–U7 pairs at 3.66 Å, all of the U8–U9 pairs at 3.86 Å, all of the U4–U8 pairs at 3.94 Å, all of the U10–U8 pairs at 3.98 Å, all of the U8–U9 pairs at 6.46 Å and all of the U10–U8 pairs at 6.77 Å", "energy_meV_per_magnetic_atom": -1.0}, {"order": "the ground state's order (spins opposed in none of the U10–U9 pairs at 3.64 Å, all of the U7–U9 pairs at 3.64 Å, all of the U10–U7 pairs at 3.66 Å, all of the U8–U9 pairs at 3.86 Å, all of the U4–U8 pairs at 3.94 Å, all of the U10–U8 pairs at 3.98 Å, all of the U8–U9 pairs at 6.46 Å and all of the U10–U8 pairs at 6.77 Å)", "energy_meV_per_magnetic_atom": -0.9}, {"order": "spins opposed in all of the U10–U9 pairs at 3.64 Å, all of the U7–U9 pairs at 3.64 Å, none of the U10–U7 pairs at 3.66 Å, all of the U8–U9 pairs at 3.86 Å, all of the U4–U8 pairs at 3.94 Å, none of the U10–U8 pairs at 3.98 Å, all of the U8–U9 pairs at 6.46 Å and all of the U10–U8 pairs at 6.77 Å", "energy_meV_per_magnetic_atom": -0.7}, {"order": "parallel spins", "energy_meV_per_magnetic_atom": 0}]}, "structure": {"cell": {"a": 11.007, "b": 11.009, "c": 11.014, "alpha": 89.31, "beta": 89.3, "gamma": 89.52}, "sites": [["Cs", "2i", 0.1146, 0.1255, 0.6263], ["Cs", "2i", 0.1285, 0.6163, 0.1299], ["Cs", "2i", 0.3556, 0.8552, 0.8542], ["Cs", "2i", 0.3735, 0.3713, 0.3874], ["U", "1a", 0, 0, 0], ["U", "1e", 0.5, 0.5, 0], ["U", "1f", 0.5, 0, 0.5], ["U", "1g", 0, 0.5, 0.5], ["U", "2i", 0.0073, 0.238, 0.2599], ["U", "2i", 0.2408, 0.491, 0.7617], ["U", "2i", 0.249, 0.2136, 0.0011], ["U", "2i", 0.2625, 0.7407, 0.492], ["U", "2i", 0.2853, 0.9988, 0.2525], ["U", "2i", 0.4989, 0.7479, 0.2152], ["O", "2i", 0.0539, 0.1454, 0.9166], ["O", "2i", 0.07, 0.8885, 0.8509], ["O", "2i", 0.0723, 0.3604, 0.3821], ["O", "2i", 0.0998, 0.635, 0.811], ["O", "2i", 0.1193, 0.1168, 0.3247], ["O", "2i", 0.1191, 0.427, 0.6386], ["O", "2i", 0.135, 0.6144, 0.4283], ["O", "2i", 0.1359, 0.8128, 0.6031], ["O", "2i", 0.1583, 0.2983, 0.1311], ["O", "2i", 0.1741, 0.0194, 0.0811], ["O", "2i", 0.1749, 0.3785, 0.882], ["O", "2i", 0.1991, 0.8683, 0.3419], ["O", "2i", 0.3129, 0.5988, 0.6364], ["O", "2i", 0.3359, 0.1342, 0.8693], ["O", "2i", 0.3488, 0.569, 0.8897], ["O", "2i", 0.3513, 0.08, 0.4464], ["O", "2i", 0.3649, 0.1316, 0.1653], ["O", "2i", 0.3656, 0.8336, 0.1356], ["O", "2i", 0.3685, 0.341, 0.701], ["O", "2i", 0.382, 0.6735, 0.3762], ["O", "2i", 0.3949, 0.8504, 0.5706], ["O", "2i", 0.4172, 0.5518, 0.1459], ["O", "2i", 0.4196, 0.3257, 0.9809], ["O", "2i", 0.48, 0.9185, 0.3243]], "relaxed_in": "r²SCAN+U (U = 1 eV on uranium)", "starting_structure": "a measured one from the Crystallography Open Database"}, "ground_state": {"method": "r²SCAN+U", "program": "dft", "energy_above_hull_meV_per_atom": 0}, "notes_on_the_results": {"notes": ["By their coarse meshes of k-points, the list's energies can be several meV off.", "The polarisation is averaged over about 0.1 eV, and is negative since it favours the minority spin.", "The crystal's relaxation began in space group R-3 with 72 atoms in the primitive cell, and didn't keep that symmetry.", "The magnetic order is undecided, since the lowest states are too close to rank with confidence. One of them has a net moment of 0.8 μB per formula unit, and the values are for another. Spins are opposed in all of the U7–U9 pairs at 3.64 Å and in all of the U10–U7 pairs at 3.66 Å.", "This is the lowest state found from 48 collinear starts. The list's distances and energies, per magnetic atom, are from rougher runs with fewer k-points, on the structure relaxed from parallel spins. With the full k-points, and relaxed only where that promised a gain, this state lies 1.0 meV per magnetic atom below parallel spins. Relaxing this order promised next to no gain, so its structure is the one to which the parallel start relaxed. The list leaves out further states, from −0.9 up. The atoms that count as magnetic here are 56% of the U.", "The electrons with a U may settle in several states, and this is the lowest that a search found in this cell. The orbitals with a U have less symmetry than the starting structure, and the atoms were free to follow.", "The ground state's Fermi level lies less than 0.1 eV above a gap of about 0.5 eV, with 1 electron between them for every 72 atoms, and less than 0.1 eV below a gap of about 0.8 eV, with 1 hole between them for every 72 atoms. It is a half-metal, with its gap in the majority spin.", "A further run with spin–orbit coupling didn't finish.", "The crystal comes out as a metal with its U, which suits insulators: a U favours moments, and an order of charges or orbitals that would open a gap can be missed."]}}